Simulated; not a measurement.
{"formula": "TaNb2Se2S4", "space_group": "P3m1", "property": "magnetic ground state among collinear orders", "method": {"name": "r²SCAN+rVV10", "program": "dft", "known_error": "On metals with no moment on V to Ni or in an f shell in our tests, it told rightly whether a magnet has a net moment or is an antiferromagnet in 4 of 7, gave moments to 7 of 18 that have no magnetic order, and made weak magnets' moments several times too large. Its competing phases and elements may have used any of our builds. Put on one zero, their energies agreed within 0.13 meV per atom in nine of ten, but about one magnetic run in fifty ended in another state."}, "notes": ["The moments are spins alone, and a site's is that within a sphere whose radius is about 0.4 of its atom's shortest bond.", "A label such as Nb1 counts that element's sites, in the structure's order.", "The values with spin–orbit coupling rest on a further run, with no atom moved and the spins started along c. All the others leave it out.", "r²SCAN+rVV10 can give a metal moments that are too large, or that the real one lacks, and can choose the wrong order."], "caution": "Some of these results are doubtful; see the notes after them.", "values": {"magnetic_order": "ferromagnetic", "kind_of_order_is_decided_in_this_method": false, "net_moment_μB_per_formula_unit": 2.34, "magnetisation_T": 0.14, "site_moments_μB": {"Ta": 0.36, "Nb1": 0.43, "Nb2": 0.45}, "spin_polarisation_at_fermi_level_percent": -53, "with_spin_orbit": {"sizes_of_spin_moments_μB": {"Ta": 0.35, "Nb": 0.42}, "net_spin_moment_μB_per_formula_unit": 2.28}, "without_it_on_the_same_k_points": {"sizes_of_spin_moments_μB": {"Ta": 0.37, "Nb": 0.42}, "net_spin_moment_μB_per_formula_unit": 2.31}, "list_of_orders": [{"order": "parallel spins", "energy_meV_per_magnetic_atom": 0}, {"order": "spins opposed in none of the Nb1–Nb2 pairs at 6.42 Å, all of the Nb2–Ta pairs at 6.64 Å and none of the Nb1–Ta pairs at 6.84 Å", "energy_meV_per_magnetic_atom": 1.3}, {"order": "spins opposed in none of the Nb1–Nb2 pairs at 6.42 Å, none of the Nb2–Ta pairs at 6.64 Å and all of the Nb1–Ta pairs at 6.84 Å", "energy_meV_per_magnetic_atom": 1.4}]}, "structure": {"cell": {"a": 3.38, "c": 19.284}, "sites": [["Ta", "1a", 0, 0, 0], ["Nb", "1a", 0, 0, 0.3542], ["Nb", "1b", "1/3", "2/3", 0.6712], ["Se", "1b", "1/3", "2/3", 0.0876], ["Se", "1b", "1/3", "2/3", 0.9124], ["S", "1a", 0, 0, 0.5911], ["S", "1a", 0, 0, 0.7516], ["S", "1b", "1/3", "2/3", 0.274], ["S", "1b", "1/3", "2/3", 0.4344]], "relaxed_in": "r²SCAN+rVV10", "starting_structure": "a calculated one from the Alexandria database"}, "ground_state": {"method": "r²SCAN+rVV10", "program": "dft", "energy_above_hull_meV_per_atom": 41}, "notes_on_the_results": {"notes": ["By their coarse meshes of k-points, the list's energies can be several meV off.", "The polarisation is averaged over about 0.1 eV, and is negative since it favours the minority spin.", "The magnetic order is undecided, since the lowest states are too close to rank with confidence. One of them has opposed spins and no net moment, and the values are for another.", "This is the lowest state found from 23 collinear starts. The list's distances and energies, per Ta or Nb atom, are from rougher runs with fewer k-points, on the structure relaxed from parallel spins. With the two compared states relaxed and with the full k-points, the best other state (spins opposed in none of the Nb1–Nb2 pairs at 6.42 Å, none of Nb2–Ta at 6.64 Å and all of Nb1–Ta at 6.84 Å) lies 1.0 meV per Ta or Nb atom higher. The list leaves out further states, from +2.8 up.", "It isn't a half-metal: the minority spin has a gap of 0.24 eV, but the Fermi level lies 0.22 eV above it."]}}